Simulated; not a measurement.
{"formula": "Sc4Ag3Ga2", "space_group": "C2/m", "property": "orbital make-up of the electronic states", "method": {"name": "r²SCAN, with Löwdin's projections of the states", "program": "our DFT code", "known_error": "In our tests on 61 crystals, our DFT code and VASP agreed within 0.05 eV on a centre and 1 point on a share nine times in ten, but another choice of orbitals often changes a share by 10 to 60% of itself, and typically moves a centre by 0.1 eV, or by 0.3 for an early metal's d and 0.7 for a metal's p."}, "notes": ["Our DFT code projects the states on free atoms' orbitals, made orthogonal by Löwdin's method, and our own script averages over energy, so counts and shares are approximate.", "A shell's centre is the mean energy of the middle 80% of its filled states, over all its element's atoms, and its marks are the means around their 10% and 90% points. Its count includes its share of the bonds, so a formally empty shell has one too.", "Energies are from the Fermi level, and states are counted down to −12 eV, or −17 for Sc 3d, Ga 4s and Ga 4p. A shell may have gaps between its marks, so its centre is a mean and needn't be a level. Weight in a distant band can pull a mark far out, and the centre too.", "Densities of states are of both spins, and are converged to about 5%, except beside narrow peaks and in dips. Those at the Fermi level are averaged over about 0.1 eV, so beside a steep edge they take in its tail.", "The rest of the states lies in shells that aren't named, such as most elements' outer s, or in no orbital, as between the atoms. Most metals' empty p shells aren't projected on, so their neighbours' counts and shares take in part of that weight.", "The d shell of Sc is wide enough to take in part of the neighbours' states, so its weight in the filled states and at the Fermi level can be too high.", "The remaining notes are on the crystal's structure and ground state.", "r²SCAN can give a metal moments that are too large, or that the real one lacks, and can choose the wrong order."], "structure": {"cell": {"a": 8.258, "b": 4.752, "c": 8.802, "beta": 90.45}, "sites": [["Sc", "4i", 0.0014, 0, 0.3268], ["Sc", "4i", 0.3339, 0, 0.1149], ["Ag", "2a", 0, 0, 0], ["Ag", "4i", 0.3336, 0, 0.4585], ["Ga", "4i", 0.3317, 0, 0.7746]], "relaxed_in": "r²SCAN", "starting_structure": "a calculated one from the Alexandria database"}, "values": {"filled_shells": {"Sc 3d": {"electrons_per_atom": 1.8, "centre_eV": -1.74, "lower_mark_eV": -5.4, "upper_mark_eV": -0.2}, "Ag 4d": {"electrons_per_atom": 9.7, "centre_eV": -5.29, "lower_mark_eV": -5.8, "upper_mark_eV": -4.2}, "Ga 4s": {"electrons_per_atom": 1.3, "centre_eV": -6.52, "lower_mark_eV": -7.8, "upper_mark_eV": -3.0}, "Ga 4p": {"electrons_per_atom": 2.9, "centre_eV": -2.29, "lower_mark_eV": -5.2, "upper_mark_eV": -0.7}}, "states_at_the_fermi_level_per_eV_per_atom": 0.66, "mean_states_per_eV_per_atom_in_ranges_from_the_fermi_level": {"−1.5 to 0 eV": 0.57, "−0.3 to 0 eV": 0.52, "0 to 0.3 eV": 0.65, "0 to 1.5 eV": 0.82}, "shares_at_the_fermi_level_percent": {"Sc 3d": 71, "Ga 4p": 10, "Ag 4d": 3, "Ga 4s": 1, "the rest": 14}, "states_at_the_fermi_level_per_eV_per_atom_of_its_element": {"Sc 3d": 1.07, "Ag 4d": 0.065, "Ga 4s": 0.018, "Ga 4p": 0.31}}, "ground_state": {"method": "r²SCAN", "program": "our DFT code", "energy_above_hull_meV_per_atom": 107, "magnetic_order": "antiferromagnetic"}, "notes_on_the_results": {"notes": ["Within 1.5 eV of the Fermi level the density of states, per eV and atom and averaged over about 0.1 eV, is highest (1.24) at the upper end of that range. Within 1.5 eV of the Fermi level it is lowest (0.47) at −0.20 eV.", "The remaining notes are on the crystal's structure and ground state.", "The crystal's structure is within 0.1 Å of space group P-3m1."]}, "run_times": {"this_property": ["Our DFT code, r²SCAN single point with density of states (18 atoms, 160 k-points, 896-point k-mesh for the density of states, spin-polarised): 14 min on 16 vCPUs (Intel Xeon)."]}}